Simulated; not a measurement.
{"series": "Permittivity and gap: rutile TiO₂ with 1 Zr for Ti in 8 formula units, as a (hkl) film at +2% biaxial strain", "what_changes": "the film's plane", "about": "These values are gathered from the members' own records, and the series may have further members that aren't given here. A pair of members is compared in the methods that have both. The methods disagree on it if two put it in opposite orders, each by more than any stated margin, and it's otherwise too close to tell if one is within that margin. Signs are counted likewise. A percentage is null where the mean size is within the margin. Agreement between methods doesn't show that they're right.", "quantities": [{"quantity": "1000 over the static permittivity normal to the film", "methods_and_checks": ["DFT in VASP at 0 K, in small ordered cells, from structures that the learned potential PET-MAD proposed. Each functional has its own relaxations. A ferroelectric cell's permittivity is that of one frozen domain. So a dopant or strain that makes it more polar can lower it here, and yet raise it at room temperature, by bringing the Curie point nearer. No such permittivity has a check against measurements. Of the checks against measurements that bear on such cells, r²SCAN+rVV10 passed 1 and missed 4, as the members' records say. It missed the check of changes with doping and alloying. A doped cell is one arrangement in one shape of cell, either of which can decide the sign of a change. Undoped rutile TiO₂ is much too soft here. Its permittivity in r²SCAN+rVV10 is about 270 along a and 440 along c, against a measured 90 and 167 at room temperature, and 115 and 251 at 4 K (Samara and Peercy). So it probably turns polar too readily with strain or dopants. In PBEsol even the stress-free crystal distorts, by its vibration at (½, ½, ¼), which the real one doesn't."], "members": [{"note": "By formal charges, its ions' shifts give a polarisation in µC/cm² of 5 in r²SCAN+rVV10, 6.2 in PBEsol and 3 in the LDA. Its own record lists a doubt.", "r²SCAN+rVV10": 5.4, "PBEsol": 4.8, "LDA": 4.9}, {"note": "By formal charges, its ions' shifts give a polarisation in µC/cm² of 1 in r²SCAN+rVV10, 10.6 in PBEsol and 2.2 in the LDA. Its own record lists a doubt.", "r²SCAN+rVV10": 9.2, "PBEsol": 10.0, "LDA": 11.1}]}, {"quantity": "1000 over the mean static permittivity", "methods_and_checks": ["DFT in VASP at 0 K, in small ordered cells, from structures that the learned potential PET-MAD proposed. Each functional has its own relaxations. A ferroelectric cell's permittivity is that of one frozen domain. So a dopant or strain that makes it more polar can lower it here, and yet raise it at room temperature, by bringing the Curie point nearer. No such permittivity has a check against measurements. Of the checks against measurements that bear on such cells, r²SCAN+rVV10 passed 1 and missed 4, as the members' records say. It missed the check of changes with doping and alloying. A doped cell is one arrangement in one shape of cell, either of which can decide the sign of a change. Undoped rutile TiO₂ is much too soft here. Its permittivity in r²SCAN+rVV10 is about 270 along a and 440 along c, against a measured 90 and 167 at room temperature, and 115 and 251 at 4 K (Samara and Peercy). So it probably turns polar too readily with strain or dopants. In PBEsol even the stress-free crystal distorts, by its vibration at (½, ½, ¼), which the real one doesn't."], "members": [{"note": "By formal charges, its ions' shifts give a polarisation in µC/cm² of 5 in r²SCAN+rVV10, 6.2 in PBEsol and 3 in the LDA. Its own record lists a doubt.", "r²SCAN+rVV10": 2.9, "PBEsol": 5.6, "LDA": 3.0}, {"note": "By formal charges, its ions' shifts give a polarisation in µC/cm² of 1 in r²SCAN+rVV10, 10.6 in PBEsol and 2.2 in the LDA. Its own record lists a doubt.", "r²SCAN+rVV10": 0.6, "PBEsol": 6.3, "LDA": 0.9}]}, {"quantity": "the permittivity between fields of ±1 MV/cm normal to the film", "methods_and_checks": ["DFT in VASP at 0 K, in small ordered cells, from structures that the learned potential PET-MAD proposed. Each functional has its own relaxations. Of the checks against measurements that bear on such cells, r²SCAN+rVV10 passed none and missed 1, as the members' records say. A doped cell is one arrangement in one shape of cell, either of which can decide the sign of a change."], "members": [{"note": "Its own record lists a doubt.", "r²SCAN+rVV10": 178.0, "PBEsol": 200.0, "LDA": 193.0}, {"note": "Its own record lists a doubt.", "r²SCAN+rVV10": 99.8, "PBEsol": 96.2, "LDA": 87.8}]}, {"quantity": "the gap, in eV", "methods_and_checks": ["DFT in VASP at 0 K, in small ordered cells, from structures that the learned potential PET-MAD proposed. Each functional has its own relaxations, but for the hybrids and any G₀W₀, which are on the r²SCAN+rVV10 structures. Of the checks against measurements that bear on such cells, HSE06 passed 1 and missed none, as the members' records say. A doped cell is one arrangement in one shape of cell, either of which can decide the sign of a change."], "members": [{"note": "Its own record lists a doubt.", "r²SCAN+rVV10": 2.44, "PBEsol": 2.11, "LDA": 2.02, "HSE06": 3.62, "dielectric-dependent hybrid": 3.37}, {"note": "Its own record lists a doubt.", "r²SCAN+rVV10": 2.4, "PBEsol": 2.09, "LDA": 1.99, "HSE06": 3.59, "dielectric-dependent hybrid": 3.34}]}]}